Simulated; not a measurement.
{"formula": "YMg4Ga2", "space_group": "Cmmm", "property": "electric field gradients and quadrupole couplings", "method": {"name": "r²SCAN", "program": "dft", "known_error": "In our tests on 74 crystals, 83 quadrupole couplings of various elements lay typically 10% from the measured ones, and within 25% four times in five, though small ones can be far off."}, "notes": ["The gradients are for atoms at rest. Vzz is the tensor's principal value of largest size. A coupling is the size of eQVzz/h, for the isotope's tabulated quadrupole moment Q (Stone, IAEA, INDC(NDS)-0833, 2021). A site's number counts its element's sites in the structure's order."], "caution": "Some of these results are doubtful; see the notes after them.", "values": {"sites": {"Y": {"Vzz_1e21_V_per_m2": 2.34, "asymmetry": 0.03}, "Mg1": {"Vzz_1e21_V_per_m2": 0.57, "asymmetry": 0.11, "isotope": "25Mg", "quadrupole_coupling_size_MHz": 2.75, "highest_NQR_line_MHz": 0.822}, "Mg2": {"Vzz_1e21_V_per_m2": 0.59, "asymmetry": 0.25, "isotope": "25Mg", "quadrupole_coupling_size_MHz": 2.83, "highest_NQR_line_MHz": 0.839}, "Ga": {"Vzz_1e21_V_per_m2": 0.68, "asymmetry": 0.86, "Vzz_axis": "along b (towards a neighbouring Ga)", "isotope": "69Ga", "quadrupole_coupling_size_MHz": 2.81, "highest_NQR_line_MHz": 1.57}}}, "structure": {"cell": {"a": 4.315, "b": 16.396, "c": 4.271}, "sites": [["Y", "2a", 0, 0, 0], ["Mg", "4i", 0, 0.3218, 0], ["Mg", "4j", 0, 0.1758, 0.5], ["Ga", "4j", 0, 0.4268, 0.5]], "relaxed_in": "r²SCAN", "starting_structure": "a calculated one from the Alexandria database"}, "ground_state": {"method": "r²SCAN", "program": "dft", "energy_above_hull_meV_per_atom": 28, "magnetic_order": "none"}, "notes_on_the_results": {"notes": ["By Löwdin's projections, Ga's p orbital along the axis of Vzz holds 1.03 electrons, and the two across it 1.10 each on average. These counts move charge from anions to cations, so they compare only between sites with like neighbours, and to about 0.03 electron. In our tests an imbalance of under 0.2 electron followed the gradient poorly.", "At Y, Mg1 and Mg2, a coarser mesh of k-points may change the gradient by up to a quarter, or by 0.04 × 10²¹ V/m² where it is small.", "Where the asymmetry is near 1, Vzz's sign and axis say little."]}, "run_times": {"this_property": ["r²SCAN single point with electric field gradients, 2 runs (7 atoms): 6 s (1,200 k-points) and 14 s (2,500 k-points) on 16 vCPUs (AMD EPYC).", "r²SCAN single point (7 atoms, 540 k-points): 21 s on 4 vCPUs (AMD EPYC).", "Together these used 6.7 vCPU-minutes."]}}